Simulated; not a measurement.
{"formula": "Ta4GaSiC2", "space_group": "P-6m2", "property": "electric field gradients and quadrupole couplings", "method": {"name": "r²SCAN", "program": "dft", "known_error": "In our tests on 74 crystals, 83 quadrupole couplings of various elements lay typically 10% from the measured ones, and within 25% four times in five, though small ones can be far off."}, "notes": ["The gradients are for atoms at rest. Vzz is the tensor's principal value of largest size. A coupling is the size of eQVzz/h, for the isotope's tabulated quadrupole moment Q (Stone, IAEA, INDC(NDS)-0833, 2021). A site's number counts its element's sites in the structure's order.", "Spin–orbit coupling is left out, which can move the gradients at and beside Ta. In our tests it moved some heavy elements' by next to nothing, and Bi's in Bi₂Se₃ by over half."], "caution": "Some of these results are doubtful; see the notes after them.", "structure": {"cell": {"a": 3.167, "c": 12.848}, "sites": [["Ta", "2g", 0, 0, 0.3524], ["Ta", "2h", "1/3", "2/3", 0.1646], ["Ga", "1a", 0, 0, 0], ["Si", "1d", "1/3", "2/3", 0.5], ["C", "2i", "2/3", "1/3", 0.2573]], "relaxed_in": "r²SCAN", "starting_structure": "a calculated one from the Open Quantum Materials Database"}, "values": {"sites": {"Ta1": {"Vzz_1e21_V_per_m2": 2.26, "asymmetry": 0.0, "isotope": "181Ta", "quadrupole_coupling_size_MHz": 173, "highest_NQR_line_MHz": 37.1}, "Ta2": {"Vzz_1e21_V_per_m2": 6.08, "asymmetry": 0.0, "isotope": "181Ta", "quadrupole_coupling_size_MHz": 466, "highest_NQR_line_MHz": 99.9}, "Ga": {"Vzz_1e21_V_per_m2": -12.8, "asymmetry": 0.0, "Vzz_axis": "along c", "isotope": "69Ga", "quadrupole_coupling_size_MHz": 52.9, "highest_NQR_line_MHz": 26.4}, "Si": {"Vzz_1e21_V_per_m2": -4.48, "asymmetry": 0.0}, "C": {"Vzz_1e21_V_per_m2": 0.0}}}, "ground_state": {"method": "r²SCAN", "program": "dft", "energy_above_hull_meV_per_atom": 57, "magnetic_order": "none"}, "notes_on_the_results": {"notes": ["By Löwdin's projections, Ga's p orbital along the axis of Vzz holds 1.01 electrons, and the two across it 0.67 each on average. These counts move charge from anions to cations, so they compare only between sites with like neighbours, and to about 0.03 electron. In our tests such counts followed large changes of a gradient, but not always those of about 10%.", "At C, Vzz is under 0.005 in size, and is counted as zero.", "At Ta1, Ta2 and Si, a coarser mesh of k-points may change the gradient by up to a quarter, or by 0.04 × 10²¹ V/m² where it is small."]}, "run_times": {"this_property": ["r²SCAN single point with electric field gradients (8 atoms, 4,732 k-points): 14 s on 16 vCPUs (AMD EPYC).", "r²SCAN single point with electric field gradients (8 atoms, 2,000 k-points): 29 s on 4 vCPUs (AMD EPYC).", "r²SCAN single point (8 atoms, 1,024 k-points): 24 s on 4 vCPUs (AMD EPYC).", "Together these used 7.3 vCPU-minutes."]}}